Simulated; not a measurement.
{"formula": "NbNi14Si", "space_group": "P4/mmm", "property": "Bader charges", "method": {"name": "r²SCAN, with Bader's analysis of the density", "program": "our DFT code", "known_error": "In our tests on over 100 crystals, our DFT code's and VASP's mean charges of an element differed by 0.01 e in the median, and by about 0.3 e at most, in perchlorates, where our DFT code's match a calculation with all the electrons."}, "notes": ["Sites are numbered by element in the order of the structure's list, and are given only where an element's atoms differ by 0.05 e or more.", "A Bader charge is not an oxidation state: in a salt it's usually smaller, and in an alloy it also counts how the atoms share the space.", "Our own script averages the atoms' charges, and gives any maximum of the density on a bond between two like atoms of a non-metal or metalloid to those atoms.", "Electrons between the atoms, as in an electride, count as an atom's unless the density has a maximum there.", "The remaining notes are on the crystal's structure and ground state.", "r²SCAN can give a metal moments that are too large, or that the real one lacks, and can choose the wrong order."], "caution": "The crystal's structure or ground state is in some doubt; see the notes after the results.", "structure": {"cell": {"a": 4.99, "c": 7.009}, "sites": [["Nb", "1a", 0, 0, 0], ["Ni", "1b", 0, 0, 0.5], ["Ni", "1d", 0.5, 0.5, 0.5], ["Ni", "2e", 0, 0.5, 0.5], ["Ni", "2f", 0, 0.5, 0], ["Ni", "8r", 0.2553, 0.2553, 0.2541], ["Si", "1c", 0.5, 0.5, 0]], "relaxed_in": "r²SCAN", "starting_structure": "a calculated one from the Alexandria database"}, "values": {"mean_charges_e": {"Nb": 1.23, "Ni": -0.12, "Si": 0.39}, "charges_of_unlike_sites_e": {"Ni1": 0.06, "Ni2": -0.03, "Ni3": 0.0, "Ni4": -0.26, "Ni5": -0.14}, "mean_basin_volumes_Å3": {"Nb": 11.8, "Ni": 10.8, "Si": 11.3}}, "ground_state": {"method": "r²SCAN", "program": "our DFT code", "energy_above_hull_meV_per_atom": 57, "magnetic_order": "antiferromagnetic", "kind_of_order_is_decided_in_this_method": false}, "notes_on_the_results": {"notes": ["The remaining notes are on the crystal's structure and ground state.", "The magnetic order is undecided, since the lowest states are too close to rank with confidence."]}, "run_times": {"this_property": ["Our DFT code, r²SCAN single point with Bader charges (32 atoms, 588 k-points, spin-polarised): 5.2 min on 16 vCPUs (Intel Xeon)."]}}